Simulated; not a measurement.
{"formula": "Ti2VIr3", "space_group": "Pmmm", "property": "relaxed structure and formation energy", "method": {"name": "r²SCAN", "program": "dft", "known_error": "On magnetic metals in our tests, it missed measured formation enthalpies by 0.08 eV per atom and volumes by 2% on average. Its competing phases and elements may have used any of our builds. Put on one zero, their energies agreed within 0.13 meV per atom in nine of ten, but about one magnetic run in fifty ended in another state."}, "notes": ["A learned potential took the relaxation's first steps, and DFT finished it. No distortion of lower symmetry was looked for, except any that an order of spins or orbitals brings, so the crystal may be unstable against one.", "The values with spin–orbit coupling rest on a further run, with no atom moved and the spins started along c. All the others leave it out.", "The hull is built from a list of measured and predicted phases of these elements, in the same method. Most of those were relaxed by a learned potential and then loosely by DFT, which in a few left the potential's cell as it was.", "In our tests the cohesive energies of 22 transition metals missed by 0.4 eV per atom on average, and a compound carries its elements' errors in proportion.", "The states at the Fermi level are averaged over about 0.1 eV.", "A label such as Ir1 counts that element's sites, in the structure's order.", "The formation energy is relative to ω-Ti (lower in r²SCAN than its usual form), bcc V and fcc Ir.", "Our list of phases has no other structure of this formula, so none was compared.", "r²SCAN can give a metal moments that are too large, or that the real one lacks, and can choose the wrong order."], "caution": "Some of these results are doubtful; see the notes after them.", "values": {"formation_energy_eV_per_atom": -0.787, "energy_above_hull_meV_per_atom": 70, "cohesive_energy_eV_per_atom": 6.69, "band_gap_eV": 0.0, "states_at_fermi_level_per_eV_per_atom": 0.82, "unenhanced_sommerfeld_coefficient_mJ_per_K2_per_mol_of_atoms": 1.93, "density_g_per_cm3": 13.79, "volume_Å3_per_atom": 14.51, "magnetic_order": "ferromagnetic", "kind_of_order_is_decided_in_this_method": false, "net_moment_μB_per_formula_unit": 0.79, "formation_energy_with_spin_orbit_eV_per_atom": -0.783, "band_gap_with_spin_orbit_eV": 0.0, "states_at_fermi_level_with_spin_orbit_per_eV_per_atom": 0.84, "dimensions_of_bonding": 3, "is_polar": false, "nearest_neighbours_Å": {"V–V": 2.61, "V–Ir": 2.64, "Ti–Ir": 2.66}, "neighbours": {"Ti": "8 Ir at 2.66 to 2.79 Å and 4 Ti (1 at 2.81, 2 at 2.88 and 1 at 2.97 Å) [cuboctahedron]", "V": "4 V (1 at 2.61, 2 at 2.88 and 1 at 3.16 Å) and 8 Ir (4 at 2.64 and 4 at 2.65 Å)", "Ir1": "8 Ti at 2.68 Å and 4 Ir (2 at 2.88 and 2 at 2.89 Å) [cuboctahedron]", "Ir2": "8 Ti at 2.72 Å and 4 Ir (2 at 2.88 and 2 at 2.89 Å) [cuboctahedron]", "Ir3": "4 V at 2.64 Å, 4 Ti at 2.79 Å and 5 Ir (2 at 2.88, 2 at 2.90 and 1 at 3.10 Å)", "Ir4": "4 V at 2.65 Å, 4 Ti at 2.66 Å and 4 Ir (2 at 2.88 and 2 at 2.90 Å) [cuboctahedron]"}, "shortest_distances_of_other_pairs_Å": {"Ti–V": 3.48}, "lowest_mixture_of_other_formulas": [{"formula": "Ti5VIr6", "space_group": "Immm", "share_of_atoms": 0.8, "formation_energy_eV_per_atom": -0.92, "structure_is_from": "Alexandria"}, {"formula": "VIr", "space_group": "Cmmm", "share_of_atoms": 0.2, "formation_energy_eV_per_atom": -0.605, "structure_is_from": "the Materials Project"}], "energy_above_that_mixture_meV_per_atom": 70}, "structure": {"cell": {"a": 2.875, "b": 5.772, "c": 10.493}, "sites": [["Ti", "4u", 0, 0.243, 0.3314], ["V", "2m", 0, 0.2735, 0], ["Ir", "1d", 0.5, 0, 0.5], ["Ir", "1h", 0.5, 0.5, 0.5], ["Ir", "2s", 0.5, 0, 0.1475], ["Ir", "2t", 0.5, 0.5, 0.1712]], "relaxed_in": "r²SCAN", "before_relaxation": {"source": "a calculated one from the Alexandria database", "space_group": "P4/mmm", "cell": {"a": 2.869, "c": 10.728}, "sites": [["Ti", "2g", 0, 0, 0.3318], ["V", "1a", 0, 0, 0], ["Ir", "1d", 0.5, 0.5, 0.5], ["Ir", "2h", 0.5, 0.5, 0.1606]]}}, "notes_on_the_results": {"notes": ["The crystal's relaxation began in space group P4/mmm with 6 atoms in the primitive cell, and didn't keep that symmetry.", "The magnetic order is undecided, since an order that lay near or below parallel spins in rougher runs has no final run on this structure."]}, "run_times": {"relaxation_and_ground_state": ["The learned potential PET-OMat, first guess at the structure, which DFT may not use (6 atoms): 6 s on 4 vCPUs (AMD EPYC).", "r²SCAN single point, 8 runs: from 8 s (6 atoms, 128 k-points, spin-polarised) to 24 s (12 atoms, 256 k-points, spin-polarised, light settings) on 4 vCPUs (AMD EPYC), summing to 2.1 min.", "r²SCAN single point, 11 runs (spin-polarised): from 11 s (12 atoms, 576 k-points) to 45 s (24 atoms, 288 k-points) on 16 vCPUs (AMD EPYC), summing to 4.7 min.", "r²SCAN relaxation, 7 runs (spin-polarised): from 11 s (6 atoms, 486 k-points, 5 steps) to 70 s (24 atoms, 288 k-points, 6 steps) on 16 vCPUs (AMD EPYC), summing to 4.3 min.", "r²SCAN single point, 2 runs (12 atoms, 256 k-points, spin-polarised, light settings): 51 to 53 s each on 4 vCPUs (AMD EPYC).", "r²SCAN single point with band energies (12 atoms, 546 k-points, bands at 252 k-points, spin-polarised): 29 s on 16 vCPUs (AMD EPYC).", "r²SCAN single point with density of states (12 atoms, 150 k-points, 1,200-point k-mesh for the density of states, spin-polarised): 26 s on 16 vCPUs (AMD EPYC).", "r²SCAN+SOC single point with density of states (12 atoms, 150 k-points, 1,200-point k-mesh for the density of states): 96 s on 16 vCPUs (AMD EPYC).", "Together these used 3.3 vCPU-hours."]}}